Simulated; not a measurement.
{"formula": "NaLi2Ru6O12", "space_group": "P-6", "property": "Bader charges", "method": {"name": "r²SCAN, with Bader's analysis of the density", "program": "our DFT code", "known_error": "In our tests on over 100 crystals, our DFT code's and VASP's mean charges of an element differed by 0.01 e in the median, and by about 0.3 e at most, in perchlorates, where our DFT code's match a calculation with all the electrons."}, "notes": ["Sites are numbered by element in the order of the structure's list, and are given only where an element's atoms differ by 0.05 e or more.", "A Bader charge is not an oxidation state: in a salt it's usually smaller, and in an alloy it also counts how the atoms share the space.", "Our own script averages the atoms' charges, and gives any maximum of the density on a bond between two like atoms of a non-metal or metalloid to those atoms.", "Electrons between the atoms, as in an electride, count as an atom's unless the density has a maximum there.", "The remaining notes are on the crystal's structure and ground state.", "Without a U, r²SCAN can turn an insulating oxide or halide with moments into a metal.", "r²SCAN can give a metal moments that are too large, or that the real one lacks, and can choose the wrong order."], "caution": "The crystal's structure or ground state is in some doubt; see the notes after the results.", "values": {"mean_charges_e": {"Na": 0.9, "Li": 0.91, "Ru": 1.64, "O": -1.05}, "charges_of_unlike_sites_e": {"O1": -0.99, "O2": -1.08, "O3": -1.07, "O4": -1.04}, "mean_basin_volumes_Å3": {"Na": 8.7, "Li": 3.1, "Ru": 10.9, "O": 10.9}}, "structure": {"cell": {"a": 9.425, "c": 2.743}, "sites": [["Na", "1a", 0, 0, 0], ["Li", "1c", "1/3", "2/3", 0], ["Li", "1f", "2/3", "1/3", 0.5], ["Ru", "3j", 0.0151, 0.3535, 0], ["Ru", "3k", 0.3608, 0.346, 0.5], ["O", "3j", 0.1112, 0.8061, 0], ["O", "3j", 0.5463, 0.4122, 0], ["O", "3k", 0.1323, 0.5382, 0.5], ["O", "3k", 0.2804, 0.103, 0.5]], "relaxed_in": "r²SCAN", "starting_structure": "a calculated one from the Materials Project"}, "ground_state": {"method": "r²SCAN", "program": "our DFT code", "energy_above_hull_meV_per_atom": 46, "magnetic_order": "ferrimagnetic"}, "notes_on_the_results": {"notes": ["The remaining notes are on the crystal's structure and ground state.", "The crystal's relaxation moved far from the starting structure.", "The crystal's relaxation began in space group P-3 with 21 atoms in the primitive cell, and didn't keep that symmetry.", "Another structure of this formula, one from the Materials Project in space group P-1, lies 33 meV per atom below the crystal.", "The ground state leaves out spin–orbit coupling, which is strong on Ru, and can change or remove the moments, and with them the order and any gap."]}, "run_times": {"this_property": ["Our DFT code, r²SCAN single point with Bader charges (21 atoms, 450 k-points, spin-polarised): 4.8 min on 16 vCPUs (AMD EPYC)."]}}